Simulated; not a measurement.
{"formula": "V5Zn", "space_group": "Cmmm", "property": "relaxed structure and formation energy", "method": {"name": "r²SCAN", "program": "dft", "known_error": "On magnetic metals in our tests, it missed measured formation enthalpies by 0.08 eV per atom and volumes by 2% on average. Its competing phases and elements may have used one too. Put on one zero, their energies agreed within 0.13 meV per atom in nine of ten, but about one magnetic run in fifty ended in another state."}, "notes": ["A learned potential took the relaxation's first steps, and DFT finished it. No distortion of lower symmetry was looked for, except any that an order of spins or orbitals brings, so the crystal may be unstable against one.", "The hull is built from a list of measured and predicted phases of these elements, in the same method. Most of those were relaxed by a learned potential and then loosely by DFT, which in a few left the potential's cell as it was.", "In our tests the cohesive energies of 22 transition metals missed by 0.4 eV per atom on average, and a compound carries its elements' errors in proportion.", "The states at the Fermi level are averaged over about 0.1 eV.", "A label such as V1 counts that element's sites, in the structure's order.", "The formation energy is relative to bcc V and hcp Zn.", "r²SCAN's large moments on V made several metals' volumes over 5% too large in our tests."], "caution": "Some of these results are doubtful; see the notes after them.", "structure": {"cell": {"a": 4.284, "b": 12.432, "c": 3.088}, "sites": [["V", "2a", 0, 0, 0], ["V", "4i", 0, 0.3249, 0], ["V", "4j", 0, 0.1629, 0.5], ["Zn", "2c", 0.5, 0, 0.5]], "relaxed_in": "r²SCAN", "before_relaxation": {"source": "a calculated one from the Alexandria database", "space_group": "Cmmm", "cell": {"a": 4.311, "b": 12.276, "c": 3.072}, "sites": [["V", "2a", 0, 0, 0], ["V", "4i", 0, 0.3231, 0], ["V", "4j", 0, 0.1631, 0.5], ["Zn", "2c", 0.5, 0, 0.5]]}}, "values": {"formation_energy_eV_per_atom": -0.022, "energy_above_hull_meV_per_atom": 10, "cohesive_energy_eV_per_atom": 4.16, "band_gap_eV": 0.0, "states_at_fermi_level_per_eV_per_atom": 0.8, "unenhanced_sommerfeld_coefficient_mJ_per_K2_per_mol_of_atoms": 1.88, "density_g_per_cm3": 6.46, "volume_Å3_per_atom": 13.71, "magnetic_order": "antiferromagnetic", "kind_of_order_is_decided_in_this_method": true, "net_moment_μB_per_formula_unit": 0.0, "dimensions_of_bonding": 3, "is_polar": false, "nearest_neighbours_Å": {"V–V": 2.54, "V–Zn": 2.64}, "neighbours": {"V1": "10 V (4 at 2.55, 4 at 3.05 and 2 at 3.09 Å) and 4 Zn at 2.64 Å", "V2": "12 V at 2.54 to 3.09 Å and 2 Zn at 2.67 Å", "V3": "12 V (8 at 2.54 to 2.65 and 4 at 3.05 to 3.09 Å) and 2 Zn at 2.95 Å", "Zn": "12 V (4 at 2.64, 4 at 2.67 and 4 at 2.95 Å) and 2 Zn at 3.09 Å"}, "energy_above_that_mixture_meV_per_atom": 10}, "notes_on_the_results": {"notes": ["Another structure of this formula, one built by analogy with a form of Ba₅Zn, in space group Cmmm too, is level with the crystal, and its volume is about 3% smaller.", "The relaxed crystal is itself among the listed phases, one from Alexandria.", "Only some starts reach its moments, and DFT often gives such a metal moments that the real one lacks, so this one's may not be real."]}, "run_times": {"relaxation_and_ground_state": ["The learned potential PET-OMat, first guess at the structure, which DFT may not use (6 atoms): 8 s on 4 vCPUs (Intel Xeon).", "r²SCAN single point, 19 runs (6 atoms): from 9 s (560 k-points, light settings) to 27 s (560 k-points, spin-polarised, light settings) on 4 vCPUs (AMD EPYC), summing to 5.0 min.", "r²SCAN single point, 11 runs (spin-polarised): from 11 s (12 atoms, 320 k-points, light settings) to 40 s (24 atoms, 160 k-points, light settings) on 16 vCPUs (AMD EPYC), summing to 3.6 min.", "r²SCAN relaxation, 5 runs (spin-polarised): from 16 s (6 atoms, 432 k-points, 10 steps) to 25 s (12 atoms, 243 k-points, 8 steps) on 16 vCPUs (AMD EPYC), summing to 98 s.", "r²SCAN single point (12 atoms, 320 k-points, spin-polarised, light settings): 2.6 min on 16 vCPUs (AMD EPYC).", "r²SCAN single point with band energies (12 atoms, 540 k-points, bands at 210 k-points, spin-polarised): 38 s on 16 vCPUs (AMD EPYC).", "Together these used 2.6 vCPU-hours."]}}